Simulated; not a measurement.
{"formula": "Tb3WO6(BO3)", "space_group": "P6_3", "property": "point defect", "of": {"defect": "Be on B's site"}, "method": {"name": "r²SCAN supercell at one k-point, searched from several starting structures in PBEsol, corrected for its size, and set against HSE06's band edges", "program": "VASP 6.6.1, with our DFT code for the band edges and the permittivity, and pydefect 0.10.1 for the correction", "known_error": "Twenty-four acceptors' levels were 0.26 eV from measured ones on average, and mostly too deep, and localised holes were up to 0.8 eV too deep; formation energies were 0.5 eV off for Schottky and Frenkel pairs, nearly all in halides, and a like calculation of neutral oxygen vacancies was 0.8 eV off."}, "notes": ["Charges from +1 to −1 were calculated, in a supercell of 84 atoms whose images lie 10.0 Å apart. There, at one mean-value k-point, away from Γ, VASP relaxed nine defect structures with PBEsol, and then, with r²SCAN, the best at each charge that the defect held. A relaxation stops, often at its first step in the second functional, once it is predicted to gain under 4 meV more in the first or 8 meV in the second, and that gain is counted. One that runs out of steps may have up to 50 meV left. The size correction (after Kumagai and Oba) uses a static permittivity of 14.2 to 15.8 by axis.", "A real Tb ion may take a hole itself, and turn tetravalent, so a state or level that has holes on other atoms may not be real.", "This Be has no valence electron left to give once the defect's charge is −1, so at +1 the further holes are on the host's atoms. Only the nearest neighbours are listed, so longer bonds may be left out. In such a compound of W, HSE06's gap may be too wide as well as too narrow, and the levels' depths err with it. The edges' error also passes into the formation energies of charged states, and of those with a shallow or localised carrier.", "The remaining notes are on the crystal's structure and ground state.", "Tb is calculated as trivalent, with its 4f electrons held in the core, so their moment and levels are left out. Its PAW file is pslibrary's, regenerated with an added f projector that was set by agreement with VASP.", "Tb's filled 4f level can really lie above the anions' bands, and narrow the gap greatly.", "The gap in r²SCAN is usually too narrow, unless a real 4f level lies inside it.", "The ground state's values with spin–orbit coupling are our DFT code's without it, plus the changes that VASP finds in r²SCAN, since our DFT code can't add it with our PAW files that hold 4f electrons in the core."], "caution": "Some of these results are doubtful; see the notes after them.", "values": {"host_band_gap_eV": 4.86, "stable_charges": [1, 0, -1], "transition_levels": [{"charges": "+1/0", "above_valence_band_eV": null, "below_conduction_band_eV": null}, {"charges": "0/-1", "above_valence_band_eV": 1.25, "below_conduction_band_eV": 3.61, "kind": "hole localised at the defect"}], "formation_energy_with_fermi_level_at_valence_band_top_eV": {"+1": 1.94, "0": 2.21, "-1": 3.46}, "formation_energy_with_fermi_level_in_mid_gap_eV": 1.03, "growth_for_these_energies": {"favours_the_defect": "most", "chemical_potentials_from_elements_at_0_K_eV": {"Be": -4.86, "B": -5.55}, "in_equilibrium_with": ["O₂ gas at 1000 K and 1 bar", "solid TbBO₃ (structure by analogy)", "solid Tb₂WO₆ from the Materials Project", "solid BeO from the Materials Project", "solid Tb₆WO₁₂ (structure by analogy)"]}, "unpaired_electrons": {"+1": 0, "0": 1, "-1": 0}, "capture_of_a_carrier": {"charge_before": 0, "captures": "electron", "zero_phonon_line_eV": 3.61, "relaxation_energy_eV": 1.44, "mean_phonon_energy_meV": 61, "huang_rhys_factor": 23.5, "classical_barrier_to_nonradiative_capture_eV": 0.82, "emission_peak_if_radiative_eV": 2.17, "emission_width_at_300_K_eV": 0.77}}, "structure": {"cell": {"a": 8.478, "c": 5.363}, "sites": [["Tb", "6c", 0.0833, 0.358, 0], ["W", "2b", "1/3", "2/3", 0.458], ["B", "2a", 0, 0, 0.3368], ["O", "6c", 0.0523, 0.181, 0.3462], ["O", "6c", 0.1337, 0.619, 0.2245], ["O", "6c", 0.1977, 0.7315, 0.6653]], "relaxed_in": "r²SCAN", "starting_structure": "a calculated one from the Materials Project"}, "ground_state": {"method": "r²SCAN", "program": "our DFT code", "energy_above_hull_meV_per_atom": 3, "magnetic_order_without_4f_moments": "none"}, "notes_on_the_results": {"notes": ["Aligned by the mean electrostatic potential, HSE06's valence-band top lies 0.74 eV below r²SCAN's, and its conduction-band bottom 0.40 eV above r²SCAN's, whose gap is 3.72 eV with the supercell's settings. These values leave out spin–orbit coupling, which narrows the ground state's gap by 0.06 eV. The 4f electrons of Tb are held in the core, so any band edge, level or trapping that they would bring is left out. Unless it is said below, a deep level stays put while those edges move, so its depth changes by that edge's shift.", "The level (+1/0) isn't settled, since if the localised hole comes out too deep, it comes out too near the valence band. The crossing (+1/−1) doesn't depend on that, and lies 0.76 eV above the valence-band top. At the level (0/−1) the hole is localised on a pair of O that were 2.61 Å apart. Its energy is taken from the orbital that it empties, in the distorted cell with that orbital filled, since r²SCAN would spread it out, and moves with the valence-band top from r²SCAN to HSE06.", "At a charge of −1, it has 3 O at 1.51 Å, where B had 3 O at 1.37 Å. At a charge of +1, it has 3 O at 1.40 to 1.53 Å, where B had 3 O at 1.37 Å, and lies 0.4 Å off the site, and two O have formed a bond of 1.56 Å. At a charge of 0 the defect has the localised hole. It is shared by two O, which close from 2.61 to 2.33 Å and hold 46% and 34% of its orbital.", "The competing phases have Tb only as trivalent, so a real phase with another valence could raise the defect's least cost. These energies put the crystal 3 meV per atom above its competing phases of other formulas, which is within the functional's error, so it is taken as level with them, which narrows the chemical potentials' range or fixes them.", "At a charge of 0 the defect can capture an electron from the conduction-band bottom, which frees 3.61 eV. The atoms then move, by 4.4 amu^½ Å in mass-weighted distance, and give 1.44 eV to phonons, so the emission peaks at 2.17 eV. Of that relaxation, 0.36 eV is the correction for the cell's size, mostly for the ions' polarisation beyond it. The motion and its forces are only those within the cell. By the forces that set off that motion, the phonons' mean energy is 61 meV, and so the Huang–Rhys factor is 23. That makes the band 0.70 eV wide at half its height in the cold, and 0.77 eV at 300 K. The two states' parabolas cross 0.82 eV up, which is the classical barrier to capture without light. Any error in HSE06's gap passes into these energies. Stiff modes rule the phonons' mean energy, so the Huang–Rhys factor is a lower bound. The electron is taken from its band's edge, though by this method it first traps itself in this crystal, by 0.55 eV, which would lower the zero-phonon line by as much. In our tests in GaN, this method's emission peaks were 0.15 to 0.9 eV too low.", "By this method a hole also traps itself in the perfect crystal, by 0.75 eV, so no more than the rest of its depth binds it to the defect.", "These numbers aren't settled, and are only for information. Counted from the valence-band top, the runs put the level (+1/0) at 0.27 eV.", "O₂ is taken as no richer than at 1000 K and 1 bar, and all else is at 0 K. With the Fermi level less than 1.40 eV below the conduction-band bottom its energy is below zero, so it would form until it had pushed the Fermi level back."]}, "run_times": {"this_property": ["Our DFT code, r²SCAN single point (28 atoms, 45 k-points): 21 s on 4 vCPUs (AMD EPYC).", "Our DFT code, HSE06 single point with band energies (28 atoms, 36 k-points, bands at 2 k-points): 3.3 min on 16 vCPUs (Intel Xeon).", "Our DFT code, r²SCAN single point with band energies (28 atoms, 96 k-points, bands at 4 k-points): 22 s on 4 vCPUs (Intel Xeon).", "Our DFT code, r²SCAN DFPT Γ-point phonons, permittivity and Born charges with their ground state (28 atoms, 45 k-points): 39 min on 4 vCPUs (AMD EPYC 9R45).", "pydefect, finite-size charge corrections, 12 runs: 2 to 4 s each on 4 vCPUs, summing to 31 s.", "Its runs, timed or not, include those on the perfect crystal, and any on an element, but not those behind its hull of competing phases."]}}